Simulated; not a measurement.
{"formula": "Mg", "space_group": "I4/mmm", "property": "surface energy and work function", "of": {"face": "(1 0 0)", "termination": "half a plane of Mg, with Mg at 1.81 Å beneath it as cut"}, "method": {"name": "r²SCAN on a slab", "program": "dft", "known_error": "In our r²SCAN tests, work functions were 0.2 eV too low on average and up to 0.7 (37 faces of 16 crystals), and five elements' mean surface energies within 21% of measurement; compounds' are untested."}, "notes": ["The surface stress is rough: in our test on one face of a metal, it went from 0.8 to 1.9 N/m with the mesh and the thickness.", "The cut leaves half of one plane on each side, and a face that ends in a whole plane can have very different values.", "The cut breaks 56.2 Mg–Mg (3.08 to 3.61 Å) bonds per nm², for the two new faces together.", "The slab is bare and stoichiometric. A learned potential (PET-OMat) chose its cut and starting positions, from which r²SCAN relaxed it, with its middle held. A reconstruction may have been missed, and no other thickness was tried.", "The remaining notes are on the crystal's structure and ground state.", "A real form can lie above another if it is made at high pressure or temperature. DFT can also misrank two forms, as r²SCAN puts rutile above anatase, and hcp Co above bcc."], "values": {"surface_energy_J_per_m2": 0.8, "work_function_eV": 3.61, "tensile_surface_stress_averaged_over_directions_N_per_m": 0.9, "outer_atoms_move_out_from_slab_middle_A": {"Mg": -0.21}}, "measured": ["Measured on Mg (P63/mmc): mean surface energy 0.79 J/m².", "Measured on Mg (P63/mmc): work function 3.66 eV.", "Measured on Mg (phase not stated): work function 3.66 eV (polycrystal or average over low-index faces)."], "structure": {"cell": {"a": 3.614, "c": 3.448}, "sites": [["Mg", "2a", 0, 0, 0]], "relaxed_in": "r²SCAN", "starting_structure": "a calculated one from the Materials Project", "slab": {"atoms": 18, "thickness_A": 16.3, "surface_cell": {"a": 3.45, "b": 7.23, "gamma": 90.0}}}, "ground_state": {"method": "r²SCAN", "program": "dft", "energy_above_hull_meV_per_atom": 27, "magnetic_order": "none"}, "notes_on_the_results": {"notes": ["Another cut of this face gives 0.79 J/m².", "The remaining notes are on the crystal's structure and ground state.", "Another structure of this formula, a measured one (COD 9012001) in space group P6_3/mmc, lies 27 meV per atom below the crystal."]}, "run_times": {"this_property": ["The learned potential PET-OMat, first guess at the structure, which DFT may not use (1 atom): 8 s on 4 vCPUs (Intel Xeon).", "The learned potential PET-OMat, screening and relaxations of candidate slabs, 3 runs (at most 112 atoms): from 13 s (1 face) to 61 s (12 faces) on 16 vCPUs, summing to 91 s.", "r²SCAN relaxation in a fixed cell (6 atoms, 144 k-points, cell with vacuum, 3 steps): 16 s on 4 vCPUs (Intel Xeon).", "r²SCAN relaxation in a fixed cell, 3 runs (cell with vacuum): from 7 s (9 atoms, 110 k-points, 3 steps) to 12 s (18 atoms, 55 k-points, 3 steps) on 16 vCPUs (Intel Xeon), summing to 27 s.", "r²SCAN single point, 7 runs: from 14 s (1 atom, 8,424 k-points) to 43 s (2 atoms, 4,608 k-points) on 4 vCPUs (Intel Xeon), summing to 2.8 min.", "r²SCAN single point (18 atoms, 128 k-points, cell with vacuum): 22 s on 16 vCPUs (Intel Xeon).", "Together these used 50 vCPU-minutes.", "These runs were for 4 cuts of its faces together."]}}